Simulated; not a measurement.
{"formula": "TiNi3", "space_group": "P6_3/mmc", "property": "the elastic constants, and the bulk, shear and Young's moduli", "method": {"name": "small strains, starting from the crystal as relaxed in LDA", "program": "our DFT code", "run_in": "LDA", "as_run": ["Our DFT code strained the relaxed crystal, in LDA."], "in_general": "The cell is strained slightly along each independent direction, its atoms are relaxed, and the elastic constants are read from the stresses, in the ground state's own method and magnetic order. The moduli are Hill's means for a dense polycrystal at 0 K. They say how a perfect crystal gives at first, and nothing of when it yields or breaks. Our DFT code, VASP or ABINIT gives the forces and stresses, and our own scripts fit the constants to them. Outside our DFT code they also relax the atoms, and they correct VASP's stress for its cutoff."}, "notes": ["Our DFT code strained the relaxed crystal, in LDA."], "values": {"bulk_modulus_in_GPa": 237, "shear_modulus_in_GPa": 116, "Young's_modulus_in_GPa": 300}, "structure": {"cell": {"a": 4.977, "c": 8.126}, "sites": [["Ti", "2a", 0, 0, 0], ["Ti", "2c", "1/3", "2/3", 0.25], ["Ni", "6g", 0.5, 0, 0], ["Ni", "6h", 0.8281, 0.6562, 0.25]], "relaxed_in": "LDA", "starting_structure": "a measured one from the Crystallography Open Database"}, "notes_on_the_results": {"notes": ["Elastic constants in GPa (atoms relaxed under strains of about 2%, x along a and y in the plane of a and b): C₁₁ = 405, C₁₂ = 164, C₁₃ = 140, C₃₃ = 434, C₄₄ = 99.9.", "A polycrystal, by Hill's mean: bulk modulus 237 GPa, shear modulus 116 GPa, Young's modulus 300 GPa, Poisson's ratio 0.29."]}, "run_times": {"this_calculation": ["Our DFT code, LDA relaxation in a fixed cell for the elastic constants, 4 runs (16 atoms, 1,764 k-points): from 25 s (3 steps) to 5.3 min (4 steps) on 16 vCPUs, summing to 10 min."]}}